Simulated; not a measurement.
{"formula": "BaPdAgSb2", "space_group": "I-4m2", "property": "electric field gradients and quadrupole couplings", "method": {"name": "r²SCAN+rVV10", "program": "dft", "known_error": "In our tests on 74 crystals, 83 quadrupole couplings of various elements lay typically 10% from the measured ones, and within 25% four times in five, though small ones can be far off."}, "notes": ["The gradients are for atoms at rest. Vzz is the tensor's principal value of largest size. A coupling is the size of eQVzz/h, for the isotope's tabulated quadrupole moment Q (Stone, IAEA, INDC(NDS)-0833, 2021).", "Spin–orbit coupling is left out, which can move the gradients at and beside Sb. In our tests it moved some heavy elements' by next to nothing, and Bi's in Bi₂Se₃ by over half."], "caution": "Some of these results are doubtful; see the notes after them.", "structure": {"cell": {"a": 4.74, "c": 11.392}, "sites": [["Ba", "2a", 0, 0, 0], ["Pd", "2c", 0, 0.5, 0.25], ["Ag", "2d", 0, 0.5, 0.75], ["Sb", "4e", 0, 0, 0.3726]], "relaxed_in": "r²SCAN+rVV10", "starting_structure": "a calculated one from the Alexandria database"}, "values": {"sites": {"Ba": {"Vzz_1e21_V_per_m2": -0.72, "asymmetry": 0.0, "isotope": "137Ba", "quadrupole_coupling_size_MHz": 4.13, "highest_NQR_line_MHz": 2.07}, "Pd": {"Vzz_1e21_V_per_m2": null}, "Ag": {"Vzz_1e21_V_per_m2": -0.94, "asymmetry": 0.0}, "Sb": {"Vzz_1e21_V_per_m2": 24.0, "asymmetry": 0.02, "Vzz_axis": "along c (towards a neighbouring Sb)", "isotope": "121Sb", "quadrupole_coupling_size_MHz": 316, "highest_NQR_line_MHz": 94.7}}}, "ground_state": {"method": "r²SCAN+rVV10", "program": "dft", "energy_above_hull_meV_per_atom": 64, "magnetic_order": "none"}, "notes_on_the_results": {"notes": ["In 10²¹ V/m², Vzz comes out as −0.36 (asymmetry 0.00) at Pd. That isn't given as a value, since it changes much with the k-points.", "By Löwdin's projections, Sb's p orbital along the axis of Vzz holds 1.01 electrons, and the two across it 1.31 each on average. These counts move charge from anions to cations, so they compare only between sites with like neighbours, and to about 0.03 electron. In our tests such counts followed large changes of a gradient, but not always those of about 10%.", "At Ba and Ag, a coarser mesh of k-points may change the gradient by up to a quarter, or by 0.04 × 10²¹ V/m² where it is small.", "The remaining notes are on the crystal's structure and ground state.", "The crystal lies 64 meV per atom above another structure of this formula, one from OQMD in space group P4/nmm."]}, "run_times": {"this_property": ["r²SCAN+rVV10 single point with electric field gradients (5 atoms, 3,200 k-points): 19 s on 16 vCPUs (Intel Xeon).", "r²SCAN+rVV10 single point with electric field gradients (5 atoms, 1,600 k-points): 49 s on 4 vCPUs (Intel Xeon).", "r²SCAN+rVV10 single point (5 atoms, 864 k-points): 63 s on 4 vCPUs (Intel Xeon).", "Together these used 13 vCPU-minutes."]}}